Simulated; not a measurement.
{"formula": "Zr2Si", "space_group": "P-62m", "property": "optical response and colour of a metal", "method": {"name": "r²SCAN", "program": "dft", "known_error": "In our tests on 21 metals, its reflectance near 633 nm missed the measured one by 4 percentage points in the median, but by 19 to 28 in copper, TiN and AuAl₂, and in an earlier test by 38 in VN."}, "notes": ["The spectrum is that of independent particles, without local fields or spin–orbit coupling. The free electrons' damping isn't calculated, but taken as 0.1 eV. The transitions between bands are smeared by 0.1 eV, and their lifetimes, which would smooth peaks and dips, are left out.", "A reflectance is a flat surface's at normal incidence, and the colour is that of its mirror reflection in daylight. They and ε are means over polarisations. The film is free-standing and has that mean ε, and the sunlight is AM1.5G. The sphere is far smaller than the wavelength, and a value for a range is a mean over photon energy. The dip is the lowest clear local minimum from 390 to 750 nm, and its place is only rough.", "The lowest plasmon is taken as the first energy at which ε₁ rises through zero with an ε₂ under 2, or under 5 if that zero is sharp. The strongest peak of energy loss can lie far higher. Over 8 eV ε₁ often grazes zero, so the plasmon can be many eV wide, and another zero could have counted. Its energy hasn't been tested against measurement."], "structure": {"cell": {"a": 7.379, "c": 3.785}, "sites": [["Zr", "3f", 0.4051, 0, 0], ["Zr", "3g", 0.7441, 0, 0.5], ["Si", "1a", 0, 0, 0], ["Si", "2d", "1/3", "2/3", 0.5]], "relaxed_in": "r²SCAN", "starting_structure": "a calculated one from the Alexandria database"}, "values": {"unscreened_plasma_energy_of_free_electrons_eV": 2.76, "least_unscreened_plasma_energy_over_polarisations_eV": 1.89, "polarisation_of_plasmon_and_onset": "along c", "lowest_plasmon_eV": 17.26, "interband_onset_eV": null, "reflectance_percent": {"450 nm": 38, "550 nm": 53, "633 nm": 63, "650 nm": 62}, "permittivity_at_633_nm": {"ε1": -6.8, "ε2": 27}, "dip_in_reflectance": {"wavelength_nm": 470, "reflectance_percent": 37}, "interband_ε2": {"0.5 eV": 45, "0.75 eV": 22, "1 eV": 24, "1.25 eV": 34, "1.5 eV": 37, "2 eV": 24, "3 eV": 15, "5 eV": 8.2}, "plasmonic_quality_−ε1/ε2_at_633_nm": 0.25, "colour_CIELAB": {"L*": 78, "a*": 7, "b*": 16, "C*": 17}, "sunlight_absorbed_by_an_opaque_piece_percent": 45, "daylight_through_a_10_nm_film_percent": 30, "width_of_hyperbolic_range_eV": 0.0, "absorption_of_a_small_sphere_in_water_um2_per_um3": {"400 to 700 nm": 15, "700 to 1350 nm": 3.6}, "mean_interband_ε2_from_800_to_2500_nm": 30}, "ground_state": {"method": "r²SCAN", "program": "dft", "energy_above_hull_meV_per_atom": 56, "magnetic_order": "none"}, "notes_on_the_results": {"notes": ["The free electrons' plasma energy is 2.76 eV (1.9 across c and 4.0 along c). The plasmon is given for light polarised along c, where the crystal conducts best. That polarisation's ε₁ first rises through zero at 0.76 eV, but with an ε₂ of 18 that is too damped to count as a plasmon. The lowest zero that is sharp, or has little loss, is the plasmon at 17.26 eV.", "Up to 8 eV, the mean ε₂ of the transitions between bands has local peaks of 37 at 1.5 eV, 17 at 3.3 eV and 8.7 at 6.9 eV. For light polarised along c, the ε₂ of the transitions between bands is already over 1 at 0.3 eV, the lowest energy that is looked at, so no onset is given. A clear window, in which it stays under 1 just above the plasmon, is looked for only where the plasmon lies under 5 eV.", "At 633 nm, depending on the polarisation, it reflects 65% across c and 59% along c, a contrast of 6 points.", "Between 0.5 and 5 eV, a small sphere of it in water absorbs with its most prominent peak at 2.39 eV, where its cross-section for each volume is 22 μm² per μm³ and ε is −1.1 + 10i for the polarisation that absorbs most. By 5 eV that cross-section has risen further, to 58. The sphere's plasmon needs ε₁ near −3.5 and a small ε₂.", "From 5.79 eV to 6.70 eV, ε₁ is negative for one polarisation and positive for another, and that is the widest of several such stretches. But to count as hyperbolic it has to be larger in size than ε₂ in both, and no such range is 0.05 eV wide. Within that stretch it comes nearest at 6.16 eV, where ε is 0.58 + 7.9i across c and −0.65 + 7.8i along c.", "The remaining notes are on the crystal's structure and ground state.", "The crystal lies 56 meV per atom above another structure of this formula, a measured one (COD 2310931) in space group I4/mcm."]}, "run_times": {"this_property": ["r²SCAN single point with independent-particle optics (9 atoms, 432 k-points, 82 empty bands, k·p interpolation between the k-points): 30 min on 4 vCPUs (AMD EPYC)."]}}